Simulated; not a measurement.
{"formula": "YCu", "space_group": "Pnma", "property": "Bader charges", "method": {"name": "r²SCAN, with Bader's analysis of the density", "program": "our DFT code", "known_error": "In our tests on over 100 crystals, our DFT code's and VASP's mean charges of an element differed by 0.01 e in the median, and by about 0.3 e at most, in perchlorates, where our DFT code's match a calculation with all the electrons."}, "notes": ["A Bader charge is not an oxidation state: in a salt it's usually smaller, and in an alloy it also counts how the atoms share the space.", "Our own script averages the atoms' charges, and gives any maximum of the density on a bond between two like atoms of a non-metal or metalloid to those atoms.", "Electrons between the atoms, as in an electride, count as an atom's unless the density has a maximum there."], "values": {"mean_charges_e": {"Y": 1.48, "Cu": -1.48}, "mean_basin_volumes_Å3": {"Y": 17.9, "Cu": 25.1}}, "structure": {"cell": {"a": 7.19, "b": 4.484, "c": 5.33}, "sites": [["Y", "4c", 0.181, 0.25, 0.1324], ["Cu", "4c", 0.031, 0.25, 0.6219]], "relaxed_in": "r²SCAN", "starting_structure": "a calculated one from the Open Quantum Materials Database"}, "ground_state": {"method": "r²SCAN", "program": "our DFT code", "energy_above_hull_meV_per_atom": 0, "magnetic_order": "none"}, "run_times": {"this_property": ["Our DFT code, r²SCAN single point with Bader charges (8 atoms, 480 k-points): 15 s on 4 vCPUs (AMD EPYC)."]}}